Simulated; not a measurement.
{"formula": "RbInS2", "space_group": "C2/c", "property": "relaxed structure and ground state", "method": {"name": "r²SCAN0", "program": "dft", "in_general": "The crystal is relaxed with density functional theory in a plane-wave PAW code, using r²SCAN0, a hybrid of r²SCAN with a quarter of exact exchange, with spin. DFT starts from a learned potential's guess (PET-MAD or PET-OMat) where that lies near the starting structure, and from the starting structure too where the guess goes far. A few collinear magnetic orders are tried wherever a moment survives, and the relaxation keeps the starting symmetry unless such an order lowers it. All this is at 0 K, for perfectly ordered crystals, without zero-point energy, spin–orbit coupling, a Hubbard U or long-range dispersion forces. Here r²SCAN relaxes each crystal first and searches its magnetic orders. r²SCAN0 then relaxes it again on a coarser k-mesh, and its energy is corrected to the usual mesh by the change that r²SCAN shows between the two. In HSE06, where we tested it, that leaves an error of about 2 meV per atom in an insulator, and up to 20 in a metal. Where both functionals give a crystal no moments and a gap of over 0.15 eV, and r²SCAN shows that the coarser mesh displaces its structure, that is corrected in the same way.", "caveats": ["r²SCAN0 is meant for wide gaps. In our tests, those that it put under 5 eV were 0.8 eV too wide on average."]}, "values": {"volume_Å3_per_atom": 29.79, "density_g_per_cm3": 3.68, "formation_energy_eV_per_atom": -1.238, "band_gap_eV": 4.27, "least_direct_gap_eV": 4.27, "magnetic_order": "none"}, "structure": {"cell": {"a": 11.128, "b": 11.127, "c": 15.651, "beta": 100.3}, "sites": [["Rb", "8f", 0.035, 0.1878, 0.387], ["Rb", "8f", 0.2153, 0.4385, 0.1124], ["In", "8f", 0.1016, 0.1884, 0.6602], ["In", "8f", 0.1464, 0.4362, 0.8402], ["S", "4e", 0, 0.4305, 0.25], ["S", "4e", 0, 0.9449, 0.25], ["S", "8f", 0.046, 0.3127, 0.937], ["S", "8f", 0.2041, 0.0629, 0.5653], ["S", "8f", 0.2427, 0.1879, 0.2494]], "relaxed_in": "r²SCAN0", "starting_structure": "a measured one from the Crystallography Open Database", "before_relaxation": {"space_group": "C2/c", "cell": {"a": 11.065, "b": 11.064, "c": 15.58, "beta": 100.24}, "sites": [["Rb", "8f", 0.0349, 0.1875, 0.3878], ["Rb", "8f", 0.2155, 0.4381, 0.1122], ["In", "8f", 0.1018, 0.1883, 0.6598], ["In", "8f", 0.1467, 0.4367, 0.8404], ["S", "4e", 0, 0.4285, 0.25], ["S", "4e", 0, 0.9464, 0.25], ["S", "8f", 0.0467, 0.3128, 0.938], ["S", "8f", 0.2034, 0.0625, 0.5638], ["S", "8f", 0.2412, 0.1878, 0.2498]]}}, "measured": ["Measured at an unlisted temperature: a = 11.065 Å, b = 11.064 Å, c = 15.580 Å and β = 100.24° (Huang et al., Journal of Solid State Chemistry 178, 2128, 2005; COD 1535651). The relaxed volume is 1.6% larger. In the measured cell, the relaxed fractional coordinates put every atom within 0.03 Å of its measured place."], "notes_on_the_results": {"notes": ["Relaxed RbInS₂: space group C2/c, 32 atoms in the primitive cell, 29.79 Å³ per atom, 3.68 g/cm³", "Neighbours: Rb1 has 8 S (6 at 3.35 to 3.43 and 2 at 3.99 to 4.02 Å) and 2 Rb at 3.92 and 3.94 Å. Rb2 has 8 S (6 at 3.35 to 3.50 and 2 at 3.99 to 4.03 Å), 2 Rb at 3.92 and 3.94 Å and 2 In at 4.03 Å. In1 and In2 have 4 S at 2.45 to 2.46 Å [InS₄ tetrahedron]. S1, S2 and S5 have 2 In at 2.45 Å (106° apart) and 4 Rb at 3.43 to 3.50 Å. S3 and S4 have 2 In at 2.46 Å (105 to 107° apart) and 4 Rb (2 at 3.35 to 3.37 and 2 at 3.99 to 4.03 Å). The shortest In–In distance is 3.90 Å.", "Formation energy: −1.238 eV per atom, from bcc Rb (space group Im-3m), tetragonal In (space group I4/mmm) and orthorhombic S₈ (space group Fddd).", "Magnetism: no moments.", "r²SCAN had relaxed the crystal to 30.18 Å³ per atom.", "Band gap (r²SCAN0): 4.27 eV, direct, at Γ. On this structure r²SCAN's gap is 2.76 eV, and direct. r²SCAN0 is meant for wide gaps. In our tests, those that it put under 5 eV were 0.8 eV too wide on average."]}, "run_times": {"this_calculation": ["The learned potential PET-MAD, first guess at the structure, which DFT may not use (32 atoms): 13 s on 4 vCPUs (AMD EPYC).", "r²SCAN single point, 3 runs (32 atoms): from 18 s to 23 s (both of those: 48 k-points) on 16 vCPUs, summing to 61 s.", "r²SCAN single point (32 atoms, 9 k-points): 12 s on 4 vCPUs (AMD EPYC).", "r²SCAN relaxation (32 atoms, 12 k-points, 4 steps): 18 s on 16 vCPUs (Intel Xeon).", "r²SCAN0 relaxation (32 atoms, 9 k-points, 4 steps): 2.0 min on 32 vCPUs (AMD EPYC).", "r²SCAN single point with band energies, 5 runs (32 atoms, 12 k-points): from 7 s (bands at 8 k-points) to 54 s (bands at 41 k-points) on 16 vCPUs, summing to 2.0 min.", "r²SCAN0 single point with band energies (32 atoms, 9 k-points, bands at 1 k-point): 32 s on 32 vCPUs (AMD EPYC).", "Together these used 2.2 vCPU-hours."]}}